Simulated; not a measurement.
{"formula": "Ga4Sb3As", "space_group": "P-43m", "property": "vacancy", "of": {"defect": "Sb vacancy", "charge": 0}, "method": {"name": "r²SCAN+rVV10 supercell, relaxed in a fixed cell", "program": "dft", "known_error": "In 25 pure metals the vacancy's energy was 0.3 eV from the measured one on average and up to 1.1 eV off, and five vacancies other than O's in compounds with a gap were 0.2 to 1.1 eV too low; no alloy or metallic compound was checked, and of magnetic compounds only two oxides, whose O vacancies were 0.3 and 0.9 eV too high."}, "notes": ["It is in a supercell of 64 atoms that repeats every 12.0 Å.", "In the compound the chemical potential of Sb is at most its element's, and wherever it is lower, the vacancy costs less by as much.", "Only the neutral defect was calculated, though in a crystal with a gap a charged one may cost less.", "The values leave out spin–orbit coupling.", "The remaining notes are on the crystal's structure and ground state.", "With spin–orbit coupling a gap in r²SCAN+rVV10 is usually too narrow, so it needn't be nearer the real one than the gap without."], "caution": "Some of these results are doubtful; see the notes after them.", "values": {"formation_energy_with_its_atom_put_in_its_element_eV": 3.14, "the_same_with_no_atom_moved_eV": 3.54, "element_as": "rhombohedral Sb (space group R-3m)", "change_of_net_moment_muB": null}, "structure": {"cell": {"a": 5.993}, "sites": [["Ga", "4e", 0.241, 0.241, 0.241], ["Sb", "3c", 0, 0.5, 0.5], ["As", "1a", 0, 0, 0]], "relaxed_in": "r²SCAN+rVV10", "starting_structure": "an ordered model of a disordered alloy, made by putting other elements into a structure from the Materials Project or the Crystallography Open Database and relaxing it with the learned potential PET-OMat"}, "ground_state": {"method": "r²SCAN+rVV10", "program": "dft", "energy_above_hull_meV_per_atom": 24, "magnetic_order": "none"}, "notes_on_the_results": {"notes": ["In the unrelaxed cell, electrons or holes crowd the bands, for which our own rough estimate has taken 0.18 eV off. Without such corrections, relaxing gains 0.57 eV.", "Relaxing moves the nearest atoms: 4 Ga by between 0.88 Å inwards and 0.31 Å outwards. The distances that shorten by 0.4 Å or more, to under 3.6 Å, are 2 Ga–Ga from 4.24 to 2.99 Å.", "It has no moment in this cell, where both spins share an odd number of electrons equally, though a lone vacancy would have at least one unpaired. The crystal's gap in r²SCAN+rVV10 is 0.12 eV, and the vacancy leaves 1.0 electrons in it, about 0.0 eV above the valence band (from −0.2 to 0.3 eV in this cell), and 1.0 empty states in it, about 0.0 eV above the valence band (from −0.2 to 0.3 eV in this cell).", "The final run's finer k-points raised the vacancy's energy by 0.16 eV, which is included. A learned potential (PET-OMat) gave DFT its first guess. It also pushed the atoms around this vacancy to look for other minima, and the lowest that it reached in that way led DFT to the form that counts. Such a search can miss a still lower one. Also relaxed: the same site from its first guess, 0.12 eV higher (its largest move is Ga's 0.44 Å and its highest filled level lies about 0.0 eV above the valence band).", "The remaining notes are on the crystal's structure and ground state.", "In r²SCAN+rVV10, a gap as narrow as this crystal's is often half the real one, or less."]}, "run_times": {"this_property": ["The learned potential PET-OMat, relaxations of a supercell with a vacancy (63 atoms, 1 defect position): 39 s on 16 vCPUs (AMD EPYC).", "r²SCAN+rVV10 relaxation in a fixed cell, 4 runs (2×2×2 k-mesh): from 38 s to 72 s (both of those: 63 atoms, 6 steps) on 16 vCPUs (AMD EPYC), summing to 3.7 min.", "r²SCAN+rVV10 single point, 9 runs (63 atoms): from 27 s (2×2×2 k-mesh) to 1.7 min (32 k-points) on 16 vCPUs (AMD EPYC), summing to 8.8 min.", "r²SCAN+rVV10 single point (8 atoms, 4×4×4 k-mesh): 10 s on 4 vCPUs (AMD EPYC).", "Together these used 3.5 vCPU-hours.", "Its runs, timed or not, include those on the perfect crystal, but not any shared ones behind its element's energy."]}}